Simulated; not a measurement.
{"material": "amorphous Ga₀.₆Nb₀.₄O₁.₉ on 4H-SiC", "family": "amorphous insulators on GaN and silicon carbide", "design": {"channel": "4H-SiC", "host": "Ga", "guest": "Nb", "share": 0.4, "nitrogen": 0}, "what": "one periodic stack of amorphous Ga₀.₆Nb₀.₄O₁.₉ and 4H-SiC(0001), with two interfaces", "formula": "Ga22Nb14C120H24O80Si120", "method": "Quenched from the melt with the learned potential PET-MAD, and partly relaxed in r²SCAN with the channel's inner planes held. The barriers use this stack's line-up, HSE06 edges for the channel, and dielectric-dependent PBE0 edges for the vibrating glass. The channel is two mirrored halves, whose backs are capped with hydrogen and face each other across a gap.", "check_against_measurements": {"summary": "Barriers for holes were compared with 18 photoemission values from three groups, mostly of simple oxides on GaN. A change of insulator within one group's values was 0.63 eV off, against 1.03 eV for predicting no change, but among the metal oxides alone it was hardly better than predicting no change. Barriers for electrons failed the same check (1.6 eV off, no better than no change), and oxynitrides, the interface's own dipole and the other properties are unchecked.", "properties": {"barrier for holes": {"bar": "missed, with an error in a change of 0.63 eV, where 0.5 was allowed and predicting no change gives 1.03", "least_change_taken_as_resolved": "0.65 eV"}}, "failed": {"barrier for electrons": "an error in a change of 1.63 eV, against a bar of 0.50 and 1.60 for predicting no change"}}, "known_limit": "Against 12 measured cases on GaN and SiC, ten of this method's conduction edges were within about 0.8 eV, as often high as low. MgO's was about 3 eV too low, and that of an oxide of Al and Ti 1.5 eV too high. So a change in the barrier for electrons between insulators was no better than predicting none.", "caveats": ["By our own rule, a cell is partly crystallised if its cations' strongest Bragg peak is over half a perfect crystal's. Glassy ones have 0.15 to 0.4 of it, and some lie between.", "The hybrid's gaps of these glasses can miss those of real films by about 2 eV either way. Silica's is 9.9 eV against a measured 8.9 (Afanas'ev and Stesmans, 2000), and MgO's barriers on GaN are 2.3 eV for holes and 0.1 for electrons, against a measured 1.2 and 2.8 (Supardan and colleagues, 2019)."], "quench_ps": 14.4, "partly_crystallised": false, "strongest_bragg_peak_of_the_cations": 0.286, "barriers_ev": {"electrons": -0.539, "holes": 3.076}, "r2scan_gap_at_one_k_point_ev": 0.978, "largest_force_left_ev_angstrom": 0.848, "structure_from_learned_potential": {"lattice_angstrom": [[9.228, 5.328, 0.0], [-9.228, 5.328, 0.0], [0.0, 0.0, 47.853]], "sites_fractional": [["Si", 0.005, 0.5089, 0.5745], ["Si", 0.1679, 0.8398, 0.5726], ["Si", 0.997, 0.0053, 0.5728], ["Si", 0.1733, 0.341, 0.573], ["Si", 0.3349, 0.6725, 0.571], ["Si", 0.3373, 0.174, 0.5735], ["Si", 0.5021, 0.5085, 0.5706], ["Si", 0.668, 0.8398, 0.5725], ["Si", 0.502, 1.0, 0.5746], ["Si", 0.671, 0.3359, 0.5734], ["Si", 0.8312, 0.6685, 0.5744], ["Si", 0.8365, 0.1737, 0.5706], ["C", 0.1667, 0.6716, 0.5595], ["C", 0.3368, 0.0064, 0.5606], ["C", 0.168, 0.1702, 0.5602], ["C", 0.3341, 0.505, 0.5581], ["C", 0.5022, 0.8367, 0.5587], ["C", 0.5042, 0.3386, 0.5598], ["C", 0.6705, 0.674, 0.5595], ["C", 0.833, 0.0048, 0.5585], ["C", 0.6668, 0.1686, 0.5595], ["C", 0.8369, 0.505, 0.5605], ["C", 0.9978, 0.8368, 0.5606], ["C", 0.0055, 0.3421, 0.5602], ["Si", 0.1659, 0.667, 0.5202], ["Si", 0.3343, 0.0014, 0.5208], ["Si", 0.1669, 0.167, 0.5205], ["Si", 0.3331, 0.5006, 0.5195], ["Si", 0.5006, 0.8341, 0.5199], ["Si", 0.5008, 0.3337, 0.5203], ["Si", 0.6678, 0.6682, 0.5201], ["Si", 0.8328, 0.0004, 0.5197], ["Si", 0.6659, 0.1665, 0.5203], ["Si", 0.8342, 0.5011, 0.5208], ["Si", 0.9991, 0.8336, 0.5207], ["Si", 0.0014, 0.3357, 0.5204], ["C", 0.1667, 0.5, 0.507], ["C", 0.3333, 0.8333, 0.507], ["C", 0.1667, 1.0, 0.507], ["C", 0.3333, 0.3333, 0.507], ["C", 0.5, 0.6667, 0.507], ["C", 0.5, 0.1667, 0.507], ["C", 0.6667, 0.5, 0.507], ["C", 0.8333, 0.8333, 0.507], ["C", 0.6667, 1.0, 0.507], ["C", 0.8333, 0.3333, 0.507], ["C", 0.0, 0.6667, 0.507], ["C", 0.0, 0.1667, 0.507], ["Si", 0.1667, 0.5, 0.4674], ["Si", 0.3333, 0.8333, 0.4674], ["Si", 0.1667, 1.0, 0.4674], ["Si", 0.3333, 0.3333, 0.4674], ["Si", 0.5, 0.6667, 0.4674], ["Si", 0.5, 0.1667, 0.4674], ["Si", 0.6667, 0.5, 0.4674], ["Si", 0.8333, 0.8333, 0.4674], ["Si", 0.6667, 1.0, 0.4674], ["Si", 0.8333, 0.3333, 0.4674], ["Si", 0.0, 0.6667, 0.4674], ["Si", 0.0, 0.1667, 0.4674], ["C", 0.1667, 0.6667, 0.4543], ["C", 0.3333, 0.0, 0.4543], ["C", 0.1667, 0.1667, 0.4543], ["C", 0.3333, 0.5, 0.4543], ["C", 0.5, 0.8333, 0.4543], ["C", 0.5, 0.3333, 0.4543], ["C", 0.6667, 0.6667, 0.4543], ["C", 0.8333, 0.0, 0.4543], ["C", 0.6667, 0.1667, 0.4543], ["C", 0.8333, 0.5, 0.4543], ["C", 0.0, 0.8333, 0.4543], ["C", 0.0, 0.3333, 0.4543], ["Si", 0.1667, 0.6667, 0.4148], ["Si", 0.3333, 0.0, 0.4148], ["Si", 0.1667, 0.1667, 0.4148], ["Si", 0.3333, 0.5, 0.4148], ["Si", 0.5, 0.8333, 0.4148], ["Si", 0.5, 0.3333, 0.4148], ["Si", 0.6667, 0.6667, 0.4148], ["Si", 0.8333, 0.0, 0.4148], ["Si", 0.6667, 0.1667, 0.4148], ["Si", 0.8333, 0.5, 0.4148], ["Si", 0.0, 0.8333, 0.4148], ["Si", 0.0, 0.3333, 0.4148], ["C", 1.0, 0.5, 0.4018], ["C", 0.1667, 0.8333, 0.4018], ["C", 0.0, 0.0, 0.4018], ["C", 0.1667, 0.3333, 0.4018], ["C", 0.3333, 0.6667, 0.4018], ["C", 0.3333, 0.1667, 0.4018], ["C", 0.5, 0.5, 0.4018], ["C", 0.6667, 0.8333, 0.4018], ["C", 0.5, 1.0, 0.4018], ["C", 0.6667, 0.3333, 0.4018], ["C", 0.8333, 0.6667, 0.4018], ["C", 0.8333, 0.1667, 0.4018], ["Si", 1.0, 0.5, 0.3622], ["Si", 0.1667, 0.8333, 0.3622], ["Si", 0.0, 0.0, 0.3622], ["Si", 0.1667, 0.3333, 0.3622], ["Si", 0.3333, 0.6667, 0.3622], ["Si", 0.3333, 0.1667, 0.3622], ["Si", 0.5, 0.5, 0.3622], ["Si", 0.6667, 0.8333, 0.3622], ["Si", 0.5, 1.0, 0.3622], ["Si", 0.6667, 0.3333, 0.3622], ["Si", 0.8333, 0.6667, 0.3622], ["Si", 0.8333, 0.1667, 0.3622], ["C", 0.1667, 0.6667, 0.349], ["C", 0.3333, 0.0, 0.349], ["C", 0.1667, 0.1667, 0.349], ["C", 0.3333, 0.5, 0.349], ["C", 0.5, 0.8333, 0.349], ["C", 0.5, 0.3333, 0.349], ["C", 0.6667, 0.6667, 0.349], ["C", 0.8333, 0.0, 0.349], ["C", 0.6667, 0.1667, 0.349], ["C", 0.8333, 0.5, 0.349], ["C", 0.0, 0.8333, 0.349], ["C", 0.0, 0.3333, 0.349], ["H", 0.1667, 0.6667, 0.3267], ["H", 0.3333, 0.0, 0.3267], ["H", 0.1667, 0.1667, 0.3267], ["H", 0.3333, 0.5, 0.3267], ["H", 0.5, 0.8333, 0.3267], ["H", 0.5, 0.3333, 0.3267], ["H", 0.6667, 0.6667, 0.3267], ["H", 0.8333, 0.0, 0.3267], ["H", 0.6667, 0.1667, 0.3267], ["H", 0.8333, 0.5, 0.3267], ["H", 0.0, 0.8333, 0.3267], ["H", 0.0, 0.3333, 0.3267], ["Si", 0.9988, 0.4938, 0.999], ["Si", 0.1633, 0.8359, 0.9992], ["Si", 0.995, 0.9987, 0.0002], ["Si", 0.1643, 0.329, 0.9996], ["Si", 0.3278, 0.6643, 0.9976], ["Si", 0.3355, 0.1669, 0.9999], ["Si", 0.5001, 0.5023, 0.9995], ["Si", 0.6654, 0.8346, 0.0002], ["Si", 0.499, 0.002, 0.0], ["Si", 0.6646, 0.3348, 0.0005], ["Si", 0.8365, 0.6706, 0.0003], ["Si", 0.8295, 0.1656, 0.0006], ["C", 0.1629, 0.6664, 0.0117], ["C", 0.3317, 0.9989, 0.0131], ["C", 0.1661, 0.1641, 0.0125], ["C", 0.3313, 0.4997, 0.0121], ["C", 0.496, 0.8319, 0.0118], ["C", 0.4991, 0.335, 0.0135], ["C", 0.6675, 0.6685, 0.0131], ["C", 0.8308, 0.0007, 0.0138], ["C", 0.6649, 0.1684, 0.0135], ["C", 0.8339, 0.5002, 0.0124], ["C", 0.9993, 0.8352, 0.0136], ["C", 0.9984, 0.33, 0.0135], ["Si", 0.166, 0.6666, 0.0518], ["Si", 0.3329, 0.9996, 0.0525], ["Si", 0.1667, 0.1663, 0.0523], ["Si", 0.333, 0.5002, 0.0519], ["Si", 0.4988, 0.8326, 0.0519], ["Si", 0.4998, 0.3337, 0.0526], ["Si", 0.6668, 0.667, 0.0524], ["Si", 0.833, 0.0001, 0.0528], ["Si", 0.6663, 0.1671, 0.0527], ["Si", 0.8336, 0.5, 0.0523], ["Si", 0.9999, 0.8336, 0.0527], ["Si", 0.9998, 0.3329, 0.0526], ["C", 0.1667, 0.5, 0.0657], ["C", 0.3333, 0.8333, 0.0657], ["C", 0.1667, 1.0, 0.0657], ["C", 0.3333, 0.3333, 0.0657], ["C", 0.5, 0.6667, 0.0657], ["C", 0.5, 0.1667, 0.0657], ["C", 0.6667, 0.5, 0.0657], ["C", 0.8333, 0.8333, 0.0657], ["C", 0.6667, 1.0, 0.0657], ["C", 0.8333, 0.3333, 0.0657], ["C", 0.0, 0.6667, 0.0657], ["C", 0.0, 0.1667, 0.0657], ["Si", 0.1667, 0.5, 0.1052], ["Si", 0.3333, 0.8333, 0.1052], ["Si", 0.1667, 1.0, 0.1052], ["Si", 0.3333, 0.3333, 0.1052], ["Si", 0.5, 0.6667, 0.1052], ["Si", 0.5, 0.1667, 0.1052], ["Si", 0.6667, 0.5, 0.1052], ["Si", 0.8333, 0.8333, 0.1052], ["Si", 0.6667, 1.0, 0.1052], ["Si", 0.8333, 0.3333, 0.1052], ["Si", 0.0, 0.6667, 0.1052], ["Si", 0.0, 0.1667, 0.1052], ["C", 0.1667, 0.6667, 0.1184], ["C", 0.3333, 0.0, 0.1184], ["C", 0.1667, 0.1667, 0.1184], ["C", 0.3333, 0.5, 0.1184], ["C", 0.5, 0.8333, 0.1184], ["C", 0.5, 0.3333, 0.1184], ["C", 0.6667, 0.6667, 0.1184], ["C", 0.8333, 0.0, 0.1184], ["C", 0.6667, 0.1667, 0.1184], ["C", 0.8333, 0.5, 0.1184], ["C", 0.0, 0.8333, 0.1184], ["C", 0.0, 0.3333, 0.1184], ["Si", 0.1667, 0.6667, 0.1579], ["Si", 0.3333, 0.0, 0.1579], ["Si", 0.1667, 0.1667, 0.1579], ["Si", 0.3333, 0.5, 0.1579], ["Si", 0.5, 0.8333, 0.1579], ["Si", 0.5, 0.3333, 0.1579], ["Si", 0.6667, 0.6667, 0.1579], ["Si", 0.8333, 0.0, 0.1579], ["Si", 0.6667, 0.1667, 0.1579], ["Si", 0.8333, 0.5, 0.1579], ["Si", 0.0, 0.8333, 0.1579], ["Si", 0.0, 0.3333, 0.1579], ["C", 1.0, 0.5, 0.1709], ["C", 0.1667, 0.8333, 0.1709], ["C", 0.0, 0.0, 0.1709], ["C", 0.1667, 0.3333, 0.1709], ["C", 0.3333, 0.6667, 0.1709], ["C", 0.3333, 0.1667, 0.1709], ["C", 0.5, 0.5, 0.1709], ["C", 0.6667, 0.8333, 0.1709], ["C", 0.5, 1.0, 0.1709], ["C", 0.6667, 0.3333, 0.1709], ["C", 0.8333, 0.6667, 0.1709], ["C", 0.8333, 0.1667, 0.1709], ["Si", 1.0, 0.5, 0.2105], ["Si", 0.1667, 0.8333, 0.2105], ["Si", 0.0, 0.0, 0.2105], ["Si", 0.1667, 0.3333, 0.2105], ["Si", 0.3333, 0.6667, 0.2105], ["Si", 0.3333, 0.1667, 0.2105], ["Si", 0.5, 0.5, 0.2105], ["Si", 0.6667, 0.8333, 0.2105], ["Si", 0.5, 1.0, 0.2105], ["Si", 0.6667, 0.3333, 0.2105], ["Si", 0.8333, 0.6667, 0.2105], ["Si", 0.8333, 0.1667, 0.2105], ["C", 0.1667, 0.6667, 0.2236], ["C", 0.3333, 0.0, 0.2236], ["C", 0.1667, 0.1667, 0.2236], ["C", 0.3333, 0.5, 0.2236], ["C", 0.5, 0.8333, 0.2236], ["C", 0.5, 0.3333, 0.2236], ["C", 0.6667, 0.6667, 0.2236], ["C", 0.8333, 0.0, 0.2236], ["C", 0.6667, 0.1667, 0.2236], ["C", 0.8333, 0.5, 0.2236], ["C", 0.0, 0.8333, 0.2236], ["C", 0.0, 0.3333, 0.2236], ["H", 0.1667, 0.6667, 0.246], ["H", 0.3333, 0.0, 0.246], ["H", 0.1667, 0.1667, 0.246], ["H", 0.3333, 0.5, 0.246], ["H", 0.5, 0.8333, 0.246], ["H", 0.5, 0.3333, 0.246], ["H", 0.6667, 0.6667, 0.246], ["H", 0.8333, 0.0, 0.246], ["H", 0.6667, 0.1667, 0.246], ["H", 0.8333, 0.5, 0.246], ["H", 0.0, 0.8333, 0.246], ["H", 0.0, 0.3333, 0.246], ["Ga", 0.1237, 0.7119, 0.6325], ["O", 0.9313, 0.0071, 0.6601], ["O", 0.9538, 0.0168, 0.7585], ["O", 0.0007, 0.7222, 0.6571], ["Ga", 0.1785, 0.5031, 0.9426], ["O", 0.5343, 0.6975, 0.8207], ["Nb", 0.7132, 0.5072, 0.7812], ["Ga", 0.148, 0.2375, 0.929], ["Ga", 0.5057, 0.533, 0.7311], ["O", 0.114, 0.2016, 0.7147], ["O", 0.9758, 0.9883, 0.9661], ["O", 0.7721, 0.9859, 0.7098], ["O", 0.2016, 0.3531, 0.6068], ["O", 0.3691, 0.7432, 0.7442], ["O", 0.2814, 0.5805, 0.8448], ["O", 0.9443, 0.168, 0.9234], ["Nb", 0.7468, 0.5749, 0.6462], ["O", 0.778, 0.7063, 0.7823], ["O", 0.656, 0.9399, 0.7655], ["O", 0.7302, 0.536, 0.9142], ["O", 0.154, 0.0686, 0.9221], ["O", 0.672, 0.8536, 0.6075], ["O", 0.3456, 0.2028, 0.608], ["O", 0.1641, 0.8423, 0.606], ["O", 0.311, 0.0429, 0.7092], ["O", 0.3538, 0.1675, 0.9659], ["Ga", 0.5656, 0.8603, 0.7284], ["O", 0.5493, 0.4376, 0.6491], ["Nb", 0.0202, 0.2113, 0.7464], ["O", 0.5116, 0.4624, 0.7667], ["O", 0.5027, 0.4935, 0.8675], ["O", 0.7399, 0.2428, 0.7069], ["O", 0.1567, 0.323, 0.9656], ["Nb", 0.8317, 0.0278, 0.6312], ["Ga", 0.3271, 0.3137, 0.7811], ["O", 0.3121, 0.6551, 0.9637], ["Ga", 0.8315, 0.3356, 0.6287], ["O", 0.3439, 0.3412, 0.8174], ["Nb", 0.7963, 0.9777, 0.9374], ["O", 0.6899, 0.4274, 0.8154], ["O", 0.3348, 0.6808, 0.6048], ["Ga", 0.3082, 0.8507, 0.7666], ["O", 0.517, 0.9502, 0.7005], ["Ga", 0.7054, 0.3025, 0.8424], ["O", 0.6611, 0.1657, 0.8092], ["O", 0.466, 0.0367, 0.7568], ["O", 0.3115, 0.823, 0.6535], ["Ga", 0.7735, 0.8483, 0.7624], ["O", 0.1417, 0.8391, 0.7575], ["O", 0.2545, 0.301, 0.6613], ["Ga", 0.1491, 0.983, 0.7365], ["Ga", 0.224, 0.5953, 0.7228], ["Ga", 0.4067, 0.5039, 0.8369], ["O", 0.4239, 0.0291, 0.9098], ["Ga", 0.4496, 0.1946, 0.734], ["O", 0.9997, 0.4674, 0.965], ["Nb", 0.6542, 0.122, 0.7732], ["O", 0.6741, 0.8508, 0.9661], ["O", 0.0076, 0.5155, 0.6103], ["O", 0.8315, 0.1966, 0.6541], ["O", 0.6843, 0.2207, 0.9199], ["O", 0.8496, 0.2292, 0.7585], ["Ga", 0.8731, 0.2999, 0.9369], ["O", 0.4378, 0.6374, 0.651], ["Ga", 0.6753, 0.5197, 0.9505], ["Ga", 0.3305, 0.8972, 0.6901], ["O", 0.4626, 0.357, 0.7131], ["Nb", 0.0407, 0.8816, 0.9357], ["O", 0.8148, 0.1543, 0.9663], ["O", 0.9881, 0.4556, 0.9139], ["O", 0.4852, 0.9059, 0.861], ["O", 0.03, 0.7501, 0.909], ["O", 0.4961, 0.5196, 0.604], ["Nb", 0.5975, 0.0638, 0.8868], ["O", 0.6618, 0.9611, 0.9093], ["O", 0.9943, 0.8725, 0.7109], ["O", 0.862, 0.5503, 0.7115], ["O", 0.811, 0.4506, 0.6558], ["O", 0.8568, 0.8624, 0.921], ["O", 0.7861, 0.4662, 0.869], ["O", 0.1778, 0.7197, 0.7034], ["O", 0.8492, 0.1868, 0.605], ["Nb", 0.4674, 0.7977, 0.6345], ["O", 0.5045, 0.9789, 0.6077], ["Nb", 0.413, 0.7634, 0.8325], ["O", 0.7483, 0.1781, 0.8628], ["Ga", 0.8504, 0.8874, 0.6905], ["O", 0.5044, 0.0258, 0.9661], ["O", 0.6379, 0.7289, 0.7329], ["Nb", 0.5825, 0.4006, 0.8861], ["O", 0.7568, 0.7032, 0.6748], ["O", 0.5159, 0.51, 0.9657], ["O", 0.9693, 0.0126, 0.6063], ["O", 0.3379, 0.513, 0.7136], ["O", 0.6384, 0.3, 0.7536], ["Ga", 0.9089, 0.5576, 0.9], ["Ga", 0.0018, 0.7152, 0.6948], ["O", 0.8429, 0.6734, 0.9658], ["Nb", 0.3637, 0.3636, 0.6286], ["O", 0.167, 0.3288, 0.7692], ["Ga", 0.2875, 0.3302, 0.6974], ["O", 0.15, 0.8529, 0.9652], ["O", 0.0445, 0.4282, 0.7283], ["O", 0.5376, 0.2275, 0.866], ["O", 0.6609, 0.3423, 0.9655], ["O", 0.6857, 0.3345, 0.6071], ["O", 0.474, 0.3079, 0.9179], ["O", 0.8749, 0.5082, 0.7672], ["O", 0.2317, 0.419, 0.9156], ["Ga", 0.7125, 0.0853, 0.6844], ["O", 0.3487, 0.8266, 0.8025], ["Nb", 0.8456, 0.3968, 0.7308], ["Nb", 0.4889, 0.1547, 0.9398], ["O", 0.6497, 0.9347, 0.6546], ["O", 0.2901, 0.1612, 0.7568], ["O", 0.8126, 0.6555, 0.609]]}, "structure_after_r2scan": {"lattice_angstrom": [[9.228, 5.328, 0.0], [-9.228, 5.328, 0.0], [0.0, 0.0, 47.853]], "sites_fractional": [["Si", 0.9989, 0.4975, 0.5722], ["Si", 0.1653, 0.8354, 0.5729], ["Si", 0.998, 0.001, 0.5715], ["Si", 0.171, 0.3368, 0.5728], ["Si", 0.3277, 0.6671, 0.5716], ["Si", 0.3368, 0.1738, 0.5743], ["Si", 0.5025, 0.504, 0.5707], ["Si", 0.6676, 0.8332, 0.5717], ["Si", 0.5013, 0.9939, 0.575], ["Si", 0.6698, 0.3324, 0.5735], ["Si", 0.8313, 0.663, 0.5739], ["Si", 0.8351, 0.1663, 0.5704], ["C", 0.1628, 0.6666, 0.559], ["C", 0.3364, 0.0037, 0.5618], ["C", 0.1681, 0.1681, 0.5602], ["C", 0.3333, 0.5026, 0.5589], ["C", 0.4989, 0.83, 0.5593], ["C", 0.5037, 0.3352, 0.5599], ["C", 0.6701, 0.669, 0.5593], ["C", 0.832, 0.9996, 0.5583], ["C", 0.6655, 0.1641, 0.5602], ["C", 0.8338, 0.4993, 0.5598], ["C", 0.9974, 0.8329, 0.5602], ["C", 0.0028, 0.3339, 0.5594], ["Si", 0.1655, 0.6664, 0.5199], ["Si", 0.3344, 0.0013, 0.5211], ["Si", 0.1672, 0.167, 0.5204], ["Si", 0.333, 0.5005, 0.5198], ["Si", 0.4997, 0.8326, 0.5201], ["Si", 0.5009, 0.3331, 0.5203], ["Si", 0.6678, 0.6673, 0.5199], ["Si", 0.8325, 0.9994, 0.5194], ["Si", 0.6655, 0.1658, 0.5204], ["Si", 0.8334, 0.5001, 0.5203], ["Si", 0.999, 0.8326, 0.5205], ["Si", 0.001, 0.3337, 0.5199], ["C", 0.1667, 0.5, 0.507], ["C", 0.3333, 0.8333, 0.507], ["C", 0.1667, 1.0, 0.507], ["C", 0.3333, 0.3333, 0.507], ["C", 0.5, 0.6667, 0.507], ["C", 0.5, 0.1667, 0.507], ["C", 0.6667, 0.5, 0.507], ["C", 0.8333, 0.8333, 0.507], ["C", 0.6667, 1.0, 0.507], ["C", 0.8333, 0.3333, 0.507], ["C", 0.0, 0.6667, 0.507], ["C", 0.0, 0.1667, 0.507], ["Si", 0.1667, 0.5, 0.4674], ["Si", 0.3333, 0.8333, 0.4674], ["Si", 0.1667, 1.0, 0.4674], ["Si", 0.3333, 0.3333, 0.4674], ["Si", 0.5, 0.6667, 0.4674], ["Si", 0.5, 0.1667, 0.4674], ["Si", 0.6667, 0.5, 0.4674], ["Si", 0.8333, 0.8333, 0.4674], ["Si", 0.6667, 1.0, 0.4674], ["Si", 0.8333, 0.3333, 0.4674], ["Si", 0.0, 0.6667, 0.4674], ["Si", 0.0, 0.1667, 0.4674], ["C", 0.1667, 0.6667, 0.4543], ["C", 0.3333, 0.0, 0.4543], ["C", 0.1667, 0.1667, 0.4543], ["C", 0.3333, 0.5, 0.4543], ["C", 0.5, 0.8333, 0.4543], ["C", 0.5, 0.3333, 0.4543], ["C", 0.6667, 0.6667, 0.4543], ["C", 0.8333, 0.0, 0.4543], ["C", 0.6667, 0.1667, 0.4543], ["C", 0.8333, 0.5, 0.4543], ["C", 0.0, 0.8333, 0.4543], ["C", 0.0, 0.3333, 0.4543], ["Si", 0.1667, 0.6667, 0.4148], ["Si", 0.3333, 0.0, 0.4148], ["Si", 0.1667, 0.1667, 0.4148], ["Si", 0.3333, 0.5, 0.4148], ["Si", 0.5, 0.8333, 0.4148], ["Si", 0.5, 0.3333, 0.4148], ["Si", 0.6667, 0.6667, 0.4148], ["Si", 0.8333, 0.0, 0.4148], ["Si", 0.6667, 0.1667, 0.4148], ["Si", 0.8333, 0.5, 0.4148], ["Si", 0.0, 0.8333, 0.4148], ["Si", 0.0, 0.3333, 0.4148], ["C", 1.0, 0.5, 0.4018], ["C", 0.1667, 0.8333, 0.4018], ["C", 0.0, 0.0, 0.4018], ["C", 0.1667, 0.3333, 0.4018], ["C", 0.3333, 0.6667, 0.4018], ["C", 0.3333, 0.1667, 0.4018], ["C", 0.5, 0.5, 0.4018], ["C", 0.6667, 0.8333, 0.4018], ["C", 0.5, 1.0, 0.4018], ["C", 0.6667, 0.3333, 0.4018], ["C", 0.8333, 0.6667, 0.4018], ["C", 0.8333, 0.1667, 0.4018], ["Si", 1.0, 0.5, 0.3622], ["Si", 0.1667, 0.8333, 0.3622], ["Si", 0.0, 0.0, 0.3622], ["Si", 0.1667, 0.3333, 0.3622], ["Si", 0.3333, 0.6667, 0.3622], ["Si", 0.3333, 0.1667, 0.3622], ["Si", 0.5, 0.5, 0.3622], ["Si", 0.6667, 0.8333, 0.3622], ["Si", 0.5, 1.0, 0.3622], ["Si", 0.6667, 0.3333, 0.3622], ["Si", 0.8333, 0.6667, 0.3622], ["Si", 0.8333, 0.1667, 0.3622], ["C", 0.1667, 0.6667, 0.349], ["C", 0.3333, 0.0, 0.349], ["C", 0.1667, 0.1667, 0.349], ["C", 0.3333, 0.5, 0.349], ["C", 0.5, 0.8333, 0.349], ["C", 0.5, 0.3333, 0.349], ["C", 0.6667, 0.6667, 0.349], ["C", 0.8333, 0.0, 0.349], ["C", 0.6667, 0.1667, 0.349], ["C", 0.8333, 0.5, 0.349], ["C", 0.0, 0.8333, 0.349], ["C", 0.0, 0.3333, 0.349], ["H", 0.1667, 0.6667, 0.3267], ["H", 0.3333, 0.0, 0.3267], ["H", 0.1667, 0.1667, 0.3267], ["H", 0.3333, 0.5, 0.3267], ["H", 0.5, 0.8333, 0.3267], ["H", 0.5, 0.3333, 0.3267], ["H", 0.6667, 0.6667, 0.3267], ["H", 0.8333, 0.0, 0.3267], ["H", 0.6667, 0.1667, 0.3267], ["H", 0.8333, 0.5, 0.3267], ["H", 0.0, 0.8333, 0.3267], ["H", 0.0, 0.3333, 0.3267], ["Si", 0.9927, 0.4915, 0.9995], ["Si", 0.1646, 0.835, 0.0001], ["Si", 0.9974, 0.999, 0.0008], ["Si", 0.1655, 0.3317, 0.9992], ["Si", 0.3271, 0.6625, 0.9972], ["Si", 0.3374, 0.1673, 0.9999], ["Si", 0.5024, 0.5024, 0.9997], ["Si", 0.6667, 0.8339, 0.0006], ["Si", 0.5006, 0.0016, 0.0004], ["Si", 0.6653, 0.3344, 0.0018], ["Si", 0.838, 0.6715, 0.0013], ["Si", 0.8319, 0.164, 0.0012], ["C", 0.1623, 0.6644, 0.0114], ["C", 0.3335, 0.9992, 0.0132], ["C", 0.168, 0.166, 0.0119], ["C", 0.3328, 0.4998, 0.0118], ["C", 0.4962, 0.8309, 0.0115], ["C", 0.4992, 0.3343, 0.0137], ["C", 0.668, 0.6685, 0.0134], ["C", 0.8322, 0.9992, 0.0141], ["C", 0.6667, 0.1676, 0.0136], ["C", 0.8323, 0.5006, 0.0135], ["C", 0.0012, 0.8359, 0.0141], ["C", 0.9998, 0.3303, 0.0135], ["Si", 0.1658, 0.666, 0.0517], ["Si", 0.3333, 0.9998, 0.0526], ["Si", 0.1671, 0.1667, 0.0522], ["Si", 0.3332, 0.5001, 0.0519], ["Si", 0.4985, 0.8323, 0.0519], ["Si", 0.4995, 0.3335, 0.0528], ["Si", 0.6668, 0.667, 0.0527], ["Si", 0.8333, 0.9998, 0.053], ["Si", 0.6667, 0.167, 0.0529], ["Si", 0.8333, 0.5001, 0.0528], ["Si", 0.0001, 0.8337, 0.053], ["Si", 0.0002, 0.3328, 0.0526], ["C", 0.1667, 0.5, 0.0657], ["C", 0.3333, 0.8333, 0.0657], ["C", 0.1667, 1.0, 0.0657], ["C", 0.3333, 0.3333, 0.0657], ["C", 0.5, 0.6667, 0.0657], ["C", 0.5, 0.1667, 0.0657], ["C", 0.6667, 0.5, 0.0657], ["C", 0.8333, 0.8333, 0.0657], ["C", 0.6667, 1.0, 0.0657], ["C", 0.8333, 0.3333, 0.0657], ["C", 0.0, 0.6667, 0.0657], ["C", 0.0, 0.1667, 0.0657], ["Si", 0.1667, 0.5, 0.1052], ["Si", 0.3333, 0.8333, 0.1052], ["Si", 0.1667, 1.0, 0.1052], ["Si", 0.3333, 0.3333, 0.1052], ["Si", 0.5, 0.6667, 0.1052], ["Si", 0.5, 0.1667, 0.1052], ["Si", 0.6667, 0.5, 0.1052], ["Si", 0.8333, 0.8333, 0.1052], ["Si", 0.6667, 1.0, 0.1052], ["Si", 0.8333, 0.3333, 0.1052], ["Si", 0.0, 0.6667, 0.1052], ["Si", 0.0, 0.1667, 0.1052], ["C", 0.1667, 0.6667, 0.1184], ["C", 0.3333, 0.0, 0.1184], ["C", 0.1667, 0.1667, 0.1184], ["C", 0.3333, 0.5, 0.1184], ["C", 0.5, 0.8333, 0.1184], ["C", 0.5, 0.3333, 0.1184], ["C", 0.6667, 0.6667, 0.1184], ["C", 0.8333, 0.0, 0.1184], ["C", 0.6667, 0.1667, 0.1184], ["C", 0.8333, 0.5, 0.1184], ["C", 0.0, 0.8333, 0.1184], ["C", 0.0, 0.3333, 0.1184], ["Si", 0.1667, 0.6667, 0.1579], ["Si", 0.3333, 0.0, 0.1579], ["Si", 0.1667, 0.1667, 0.1579], ["Si", 0.3333, 0.5, 0.1579], ["Si", 0.5, 0.8333, 0.1579], ["Si", 0.5, 0.3333, 0.1579], ["Si", 0.6667, 0.6667, 0.1579], ["Si", 0.8333, 0.0, 0.1579], ["Si", 0.6667, 0.1667, 0.1579], ["Si", 0.8333, 0.5, 0.1579], ["Si", 0.0, 0.8333, 0.1579], ["Si", 0.0, 0.3333, 0.1579], ["C", 1.0, 0.5, 0.1709], ["C", 0.1667, 0.8333, 0.1709], ["C", 0.0, 0.0, 0.1709], ["C", 0.1667, 0.3333, 0.1709], ["C", 0.3333, 0.6667, 0.1709], ["C", 0.3333, 0.1667, 0.1709], ["C", 0.5, 0.5, 0.1709], ["C", 0.6667, 0.8333, 0.1709], ["C", 0.5, 1.0, 0.1709], ["C", 0.6667, 0.3333, 0.1709], ["C", 0.8333, 0.6667, 0.1709], ["C", 0.8333, 0.1667, 0.1709], ["Si", 1.0, 0.5, 0.2105], ["Si", 0.1667, 0.8333, 0.2105], ["Si", 0.0, 0.0, 0.2105], ["Si", 0.1667, 0.3333, 0.2105], ["Si", 0.3333, 0.6667, 0.2105], ["Si", 0.3333, 0.1667, 0.2105], ["Si", 0.5, 0.5, 0.2105], ["Si", 0.6667, 0.8333, 0.2105], ["Si", 0.5, 1.0, 0.2105], ["Si", 0.6667, 0.3333, 0.2105], ["Si", 0.8333, 0.6667, 0.2105], ["Si", 0.8333, 0.1667, 0.2105], ["C", 0.1667, 0.6667, 0.2236], ["C", 0.3333, 0.0, 0.2236], ["C", 0.1667, 0.1667, 0.2236], ["C", 0.3333, 0.5, 0.2236], ["C", 0.5, 0.8333, 0.2236], ["C", 0.5, 0.3333, 0.2236], ["C", 0.6667, 0.6667, 0.2236], ["C", 0.8333, 0.0, 0.2236], ["C", 0.6667, 0.1667, 0.2236], ["C", 0.8333, 0.5, 0.2236], ["C", 0.0, 0.8333, 0.2236], ["C", 0.0, 0.3333, 0.2236], ["H", 0.1667, 0.6667, 0.246], ["H", 0.3333, 0.0, 0.246], ["H", 0.1667, 0.1667, 0.246], ["H", 0.3333, 0.5, 0.246], ["H", 0.5, 0.8333, 0.246], ["H", 0.5, 0.3333, 0.246], ["H", 0.6667, 0.6667, 0.246], ["H", 0.8333, 0.0, 0.246], ["H", 0.6667, 0.1667, 0.246], ["H", 0.8333, 0.5, 0.246], ["H", 0.0, 0.8333, 0.246], ["H", 0.0, 0.3333, 0.246], ["Ga", 0.1359, 0.6699, 0.6241], ["O", 0.9446, 0.9793, 0.6585], ["O", 0.001, 0.9792, 0.7565], ["O", 0.0509, 0.6721, 0.6558], ["Ga", 0.2141, 0.5054, 0.9389], ["O", 0.6, 0.7228, 0.8208], ["Nb", 0.7681, 0.4758, 0.7824], ["Ga", 0.161, 0.2344, 0.9288], ["Ga", 0.5477, 0.4918, 0.733], ["O", 0.1759, 0.1535, 0.7199], ["O", 0.9842, 0.9914, 0.9664], ["O", 0.7997, 0.9311, 0.7079], ["O", 0.1956, 0.3537, 0.6073], ["O", 0.4062, 0.7092, 0.7458], ["O", 0.3536, 0.6097, 0.8455], ["O", 0.9598, 0.1691, 0.9243], ["Nb", 0.7403, 0.5298, 0.6428], ["O", 0.8284, 0.6745, 0.7834], ["O", 0.7071, 0.9061, 0.7638], ["O", 0.7696, 0.5396, 0.9179], ["O", 0.1688, 0.0678, 0.9224], ["O", 0.676, 0.8437, 0.6068], ["O", 0.3447, 0.2136, 0.6083], ["O", 0.1566, 0.8274, 0.6063], ["O", 0.3478, 0.0196, 0.7125], ["O", 0.3612, 0.1691, 0.9656], ["Ga", 0.606, 0.8184, 0.7291], ["O", 0.5462, 0.4206, 0.6501], ["Nb", 0.0741, 0.1882, 0.7492], ["O", 0.569, 0.4351, 0.7688], ["O", 0.5681, 0.526, 0.869], ["O", 0.7894, 0.1956, 0.7116], ["O", 0.1595, 0.3308, 0.9646], ["Nb", 0.841, 0.0062, 0.6309], ["Ga", 0.3855, 0.2946, 0.7861], ["O", 0.3131, 0.6525, 0.9632], ["Ga", 0.8273, 0.3048, 0.6282], ["O", 0.4188, 0.3655, 0.8202], ["Nb", 0.8101, 0.9776, 0.939], ["O", 0.7557, 0.3882, 0.816], ["O", 0.3083, 0.6762, 0.6061], ["Ga", 0.3421, 0.8274, 0.7654], ["O", 0.5535, 0.9181, 0.7047], ["Ga", 0.7762, 0.3291, 0.8508], ["O", 0.6588, 0.0391, 0.8099], ["O", 0.5147, 0.0049, 0.7565], ["O", 0.3746, 0.8467, 0.6576], ["Ga", 0.8204, 0.8115, 0.7622], ["O", 0.1788, 0.8219, 0.7557], ["O", 0.2696, 0.292, 0.6645], ["Ga", 0.1692, 0.9566, 0.7341], ["Ga", 0.2691, 0.5604, 0.7233], ["Ga", 0.4752, 0.534, 0.8374], ["O", 0.4508, 0.0489, 0.9091], ["Ga", 0.4916, 0.1609, 0.7385], ["O", 0.9689, 0.4585, 0.9663], ["Nb", 0.6986, 0.0781, 0.7745], ["O", 0.6803, 0.8493, 0.9663], ["O", 0.999, 0.4877, 0.6074], ["O", 0.8351, 0.1627, 0.6549], ["O", 0.7109, 0.2329, 0.9212], ["O", 0.905, 0.1983, 0.7639], ["Ga", 0.8949, 0.3047, 0.9397], ["O", 0.4201, 0.6066, 0.6456], ["Ga", 0.6847, 0.5208, 0.952], ["Ga", 0.3697, 0.8747, 0.6949], ["O", 0.5074, 0.3189, 0.715], ["Nb", 0.0524, 0.884, 0.9366], ["O", 0.8229, 0.1468, 0.9669], ["O", 0.0386, 0.4639, 0.9169], ["O", 0.5147, 0.9198, 0.8618], ["O", 0.0633, 0.76, 0.9108], ["O", 0.5035, 0.5128, 0.6044], ["Nb", 0.6206, 0.0708, 0.8883], ["O", 0.6731, 0.9633, 0.9115], ["O", 0.0306, 0.8303, 0.7068], ["O", 0.9138, 0.5049, 0.7112], ["O", 0.8082, 0.4121, 0.6561], ["O", 0.869, 0.8609, 0.9215], ["O", 0.8438, 0.4897, 0.8728], ["O", 0.222, 0.6845, 0.7045], ["O", 0.8453, 0.1684, 0.6052], ["Nb", 0.4791, 0.792, 0.6344], ["O", 0.5088, 0.9644, 0.6081], ["Nb", 0.4776, 0.7932, 0.8307], ["O", 0.7858, 0.1776, 0.8647], ["Ga", 0.8867, 0.8472, 0.6871], ["O", 0.5103, 0.0273, 0.9661], ["O", 0.6766, 0.6859, 0.7348], ["Nb", 0.6261, 0.4188, 0.8889], ["O", 0.7872, 0.6649, 0.6722], ["O", 0.522, 0.5106, 0.9658], ["O", 0.9773, 0.0065, 0.6052], ["O", 0.3778, 0.4699, 0.7168], ["O", 0.6926, 0.271, 0.7568], ["Ga", 0.9539, 0.5672, 0.9053], ["Ga", 0.044, 0.6703, 0.6924], ["O", 0.8485, 0.6777, 0.9669], ["Nb", 0.3573, 0.3737, 0.6295], ["O", 0.2115, 0.2913, 0.7739], ["Ga", 0.3336, 0.2903, 0.6984], ["O", 0.1566, 0.8555, 0.9662], ["O", 0.0927, 0.383, 0.7303], ["O", 0.5894, 0.2504, 0.8683], ["O", 0.6601, 0.3397, 0.9666], ["O", 0.6885, 0.3338, 0.6077], ["O", 0.5039, 0.3265, 0.9187], ["O", 0.9304, 0.4851, 0.7674], ["O", 0.271, 0.4128, 0.9148], ["Ga", 0.7378, 0.0405, 0.6861], ["O", 0.3676, 0.8028, 0.802], ["Nb", 0.8928, 0.358, 0.7329], ["Nb", 0.506, 0.1645, 0.9413], ["O", 0.6624, 0.8959, 0.6556], ["O", 0.358, 0.1418, 0.765], ["O", 0.8155, 0.643, 0.6084]]}, "definitions": "The barrier for holes is the channel's valence edge less the insulator's, and that for electrons is the insulator's conduction edge less the channel's. By our own rule, the glass's valence edge passes over one filled level for every 20 anions, which in oxides usually puts it 0.2 to 0.7 eV under the highest, and with nitrogen can put it further. Its conduction edge passes over up to as many empty levels that are spread over fewer than ten atoms.", "run_times": ["r²SCAN and HSE06 on the channel's crystal (8 atoms): 8 s on 16 vCPUs (Intel Xeon).", "melt, quench and vibrations of the glass with PET-MAD, 6 runs (110 atoms): 2,118 to 2,703 s each on 4 vCPUs (AMD EPYC).", "r²SCAN relaxation of the glass in the DFT code, 6 runs (110 atoms): 186 to 774 s each on 16 vCPUs (AMD EPYC, Intel Xeon).", "levels of the glass in the DFT code, once with HSE06 and twice with dielectric-dependent PBE0, 6 runs (110 atoms): 382 to 676 s each on 16 vCPUs (AMD EPYC, Intel Xeon).", "melt and quench of the insulator on the channel with PET-MAD, 10 runs (284 atoms): 1,337 to 2,484 s each on 16 vCPUs (AMD EPYC).", "r²SCAN relaxation of the stack in the DFT code, 10 runs (380 atoms): 254 to 841 s each on 16 vCPUs (Intel Xeon)."]}